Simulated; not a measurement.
{"formula": "CsPuNbO6", "space_group": "Imma", "property": "band gap", "method": {"name": "HSE06, without phonons or spin–orbit coupling", "program": "dft", "known_error": "We have no test on such magnets, and in our tests on four magnetic dioxides of actinides HSE06 missed the measured gap by 0.3 eV on average."}, "notes": ["Whether the gap is direct is judged in the zone of the magnetic cell, which is twice as large as the crystal's primitive cell and folds its bands.", "HSE06 with spin–orbit coupling isn't set up here for magnets.", "Spin–orbit coupling, which is left out, splits a partly filled f shell, and may change this gap markedly.", "The remaining notes are on the crystal's structure and ground state.", "A partly filled 5f shell has several states in r²SCAN, and a calculation can end in one that is up to 0.1 eV per atom above the lowest, with another gap and another ranking of the magnetic orders.", "r²SCAN puts the filled 5f levels of plutonium too high and the empty ones too low, so the real gap may be much wider than r²SCAN's, as it was by 1.5 to 2 eV in our tests of three dioxides.", "The ground state's band edges weren't searched for again with spin–orbit coupling, so its gap with that may be too wide. The ground state's two gaps alone don't show whether spin–orbit coupling has inverted the bands.", "r²SCAN can choose the wrong magnetic order, or give one to a crystal that really has none."], "caution": "Some of these results are doubtful; see the notes after them.", "values": {"band_gap_eV": 2.09, "gap_type": "indirect, but nearly direct", "least_direct_gap_eV": 2.11, "band_gap_with_spin_orbit_eV": null}, "structure": {"cell": {"a": 7.425, "b": 7.815, "c": 10.711}, "sites": [["Cs", "4e", 0, 0.25, 0.6156], ["Pu", "4a", 0, 0, 0], ["Nb", "4c", 0.25, 0.25, 0.25], ["O", "4e", 0, 0.25, 0.3063], ["O", "4e", 0, 0.25, 0.929], ["O", "16j", 0.1927, 0.0685, 0.1254]], "relaxed_in": "r²SCAN", "starting_structure": "a calculated one from the Alexandria database"}, "ground_state": {"method": "r²SCAN", "program": "dft", "energy_above_hull_meV_per_atom": 66, "band_gap_eV": 0.51, "band_gap_with_spin_orbit_eV": 0.44, "magnetic_order": "antiferromagnetic", "kind_of_order_is_decided_in_this_method": false}, "notes_on_the_results": {"notes": ["HSE06's state is the lower of two that were found with the d or f orbitals filled differently, by 42 meV per atom.", "The remaining notes are on the crystal's structure and ground state.", "The ground state's moments on plutonium are the spins alone, without the orbital moments that spin–orbit coupling brings. The real moments on plutonium, and their order, may be quite different, or they may vanish.", "The magnetic order is undecided, since the lowest states are too close to rank with confidence.", "The gap depends on the order: in r²SCAN and on the same k-points, another state, with a net moment of 2.0 μB per formula unit, has a gap that is 0.22 eV narrower."]}, "run_times": {"this_property": ["HSE06 single point with band energies, 2 runs (36 atoms, 18 k-points, bands at 6 k-points, spin-polarised): 6.5 to 24 min each on 32 vCPUs (AMD EPYC).", "PBEsol+U single point, 2 runs (36 atoms, 4 k-points, spin-polarised): 37 to 49 s each on 4 vCPUs (Intel Xeon).", "PBEsol+U search for the lowest filling of the orbitals (36 atoms, 4 k-points, spin-polarised, light settings): 9.4 min on 4 vCPUs (Intel Xeon).", "Together these used 17 vCPU-hours."]}}